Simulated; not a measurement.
{"formula": "TiZn3", "space_group": "P6_3/mmc", "property": "plasma frequency and Fermi velocity", "method": {"name": "r²SCAN", "program": "The DFT code and BoltzTraP2 26.3.1", "known_error": "In our tests on 28 metals, its plasma frequencies missed the measured ones by 13% in the median and were mostly too high, most of all in the magnets Fe and FeSn, at 1.7 and 2.6 times the measured."}, "notes": ["BoltzTraP2 interpolated the bands from 152 irreducible k-points. The sums over the Fermi surface are at 300 K, without spin–orbit coupling. The plasma frequency is Drude's, unscreened. All electrons are taken to have one mean free path λ, which isn't calculated. Correlations that make electrons heavier are left out."], "values": {"plasma_frequency_eV": 3.72, "rms_fermi_velocity_1e5_m_per_s": 4.01, "resistivity_times_mean_free_path_1e-16_ohm_m2": 16.1, "lowest_plasma_frequency_eV": 3.7, "highest_plasma_frequency_eV": 3.73, "resistivity_times_mean_free_path_along_best_axis_1e-16_ohm_m2": 13.7, "resistivity_times_mean_free_path_along_worst_axis_1e-16_ohm_m2": 17.6}, "structure": {"cell": {"a": 5.568, "c": 4.295}, "sites": [["Ti", "2c", "1/3", "2/3", 0.25], ["Zn", "6h", 0.8356, 0.6712, 0.25]], "relaxed_in": "r²SCAN", "starting_structure": "a calculated one from the Open Quantum Materials Database"}, "ground_state": {"method": "r²SCAN", "program": "dft", "energy_above_hull_meV_per_atom": 5, "magnetic_order": "none"}, "notes_on_the_results": {"notes": ["The plasma frequency is 3.73 eV in the ab plane and 3.70 along c, with a root mean square of 3.72. On their own k-mesh, these sums have 0.48 states per eV and atom at the Fermi level.", "The resistivity times λ is 17.6 × 10⁻¹⁶ Ω m² in the ab plane and 13.7 along c, with a harmonic mean of 16.1."]}, "run_times": {"this_property": ["r²SCAN single point with band energies, 2 runs (8 atoms, 441 k-points): 6 s (bands at 72 k-points) and 6 s (bands at 152 k-points) on 4 vCPUs (AMD EPYC).", "r²SCAN single point with band energies (8 atoms, 441 k-points, bands at 320 k-points): 11 s on 16 vCPUs (Intel Xeon).", "BoltzTraP2, band interpolation and Boltzmann transport, 2 runs (8 atoms, 5 bands): 6 s (72 irreducible k-points) and 6 s (152 irreducible k-points) on 4 vCPUs (Intel Xeon).", "Together these used 4.5 vCPU-minutes."]}}